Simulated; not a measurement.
{"formula": "Sb1.75Rh0.25Se3", "space_group": "P1", "property": "random alloy", "of": {"alloy": "(Sb1-xRhx)2Se3", "x": 0.125}, "method": {"name": "r²SCAN+rVV10 on a special quasirandom cell of 60 atoms, at 0 K and without the entropy of mixing; the gap is HSE06's without spin–orbit coupling, from that cell's highest filled level to its lowest empty one", "program": "The DFT code, and icet 4.0 for the arrangement", "known_error": "In our tests on 13 compounds of Ru, Rh or Os without moments, to which it gave under 2.3 eV, HSE06's gap was always wider than the measured one, by 0.35 eV on average."}, "notes": ["The gap is that of one small arrangement, whose outermost levels may lie on a few atoms, so it can differ in a larger cell.", "Spin–orbit coupling is left out, which may narrow the gap.", "The cell holds only 3 Rh atoms, so it is a rough stand-in for a random alloy.", "Rh could take 8 kinds of site, and which it prefers wasn't sought.", "The formation energy is relative to fcc Rh, rhombohedral Sb and trigonal Se."], "caution": "Some of these results are doubtful; see the notes after them.", "values": {"band_gap_eV": 0.89, "mixing_energy_meV_per_atom": 4.9, "interaction_parameter_eV_per_shared_site": 0.112, "formation_energy_eV_per_atom": -0.283, "density_g_per_cm3": 5.79, "volume_Å3_per_atom": 27.29, "volume_above_vegards_law_percent": 1.7}, "structure": {"cell": {"a": 3.95, "b": 10.509, "c": 13.151, "alpha": 90, "beta": 90, "gamma": 90}, "sites": [[{"Sb": 0.875, "Rh": 0.125}, "1a", 0, 0, 0], [{"Sb": 0.875, "Rh": 0.125}, "1a", 0, 0.1754, 0.5], [{"Sb": 0.875, "Rh": 0.125}, "1a", 0, 0.368, 0.1826], [{"Sb": 0.875, "Rh": 0.125}, "1a", 0, 0.8074, 0.6826], [{"Sb": 0.875, "Rh": 0.125}, "1a", 0.375, 0.3074, 0.9057], [{"Sb": 0.875, "Rh": 0.125}, "1a", 0.5, 0.5, 0.5883], [{"Sb": 0.875, "Rh": 0.125}, "1a", 0.5, 0.6754, 0.0883], [{"Sb": 0.875, "Rh": 0.125}, "1a", 0.5, 0.868, 0.4057], ["Se", "1a", 0, 0.0245, 0.3345], ["Se", "1a", 0, 0.1509, 0.8345], ["Se", "1a", 0, 0.3623, 0.6705], ["Se", "1a", 0, 0.489, 0.0071], ["Se", "1a", 0, 0.6864, 0.5071], ["Se", "1a", 0, 0.813, 0.1705], ["Se", "1a", 0.5, 0.1864, 0.0813], ["Se", "1a", 0.5, 0.313, 0.4178], ["Se", "1a", 0.5, 0.5245, 0.2539], ["Se", "1a", 0.5, 0.6509, 0.7539], ["Se", "1a", 0.5, 0.8623, 0.9178], ["Se", "1a", 0.5, 0.989, 0.5813]], "relaxed_in": "r²SCAN+rVV10", "starting_structure": "one between the relaxed Sb2Se3 and Rh2Se3, both begun in the structure of Sb2Se3, which is a measured one from the Crystallography Open Database"}, "ground_state": {"method": "r²SCAN+rVV10", "program": "dft", "energy_above_hull_meV_per_atom": 48}, "notes_on_the_results": {"notes": ["The cell didn't keep the structure that is given, since its atoms moved up to 1.3 Å from their sites, so its values are those of a distorted form.", "Rh2Se3 keeps this space group, but differs much from Sb2Se3 in its atoms' places or its cell's shape, and the mixing energy and Vegard's law are taken from that form.", "By a learned potential, Rh2Se3 would distort in this structure and gain 67 meV per atom. Its energy and volume leave that out, while the alloy's cell was free to distort, so the mixing energy may be too low, and the departure from Vegard's law may be the distortion's.", "Among measured and predicted phases the hull is of another form of Sb2Se3 (Pnma), RhSbSe4 (C2/m) and RhSbSe (P2_13), and lies 43 meV per atom below those end members.", "Neither end member was found to have moments, and the cell was calculated without spin. Another cell, which was started with parallel spins on Rh, gave a mixing energy of 4.9 meV per atom, at x = 0.125.", "The structure is the supercell's average, in Sb2Se3's symmetry, and the atoms lie up to 1.33 Å from its sites. A learned potential took the relaxation's first steps, and DFT finished it."]}, "run_times": {"this_property": ["r²SCAN+rVV10 single point, 2 runs (20 atoms): 16 s (12 k-points) and 2.4 min (20 k-points, spin-polarised) on 4 vCPUs.", "r²SCAN+rVV10 relaxation (20 atoms, 20 k-points, 9 steps): 46 s on 16 vCPUs (Intel Xeon).", "r²SCAN+rVV10 relaxation (20 atoms, 84 k-points, 6 steps): 5 s on one H100 GPU.", "r²SCAN+rVV10 single point with band energies, 3 runs (20 atoms, 20 k-points): from 31 s (bands at 41 k-points) to 59 s (bands at 37 k-points) on 4 vCPUs, summing to 2.2 min.", "r²SCAN+rVV10+SOC single point with band energies (20 atoms, 12 k-points, bands at 15 k-points): 2.5 min on 4 vCPUs (Intel Xeon Platinum 8375C).", "The learned potential PET-MAD, first guess at the structure, which DFT may not use (20 atoms): 23 s on 4 vCPUs (AMD EPYC).", "r²SCAN+rVV10 single point, 2 runs (20 atoms, 20 k-points, spin-polarised): 35 to 55 s each on 4 vCPUs (AMD EPYC).", "r²SCAN+rVV10 single point, 8 runs: from 10 s (20 atoms, 84 k-points, light settings) to 3.2 min (60 atoms, 72 k-points) on 16 vCPUs (AMD EPYC), summing to 7.6 min.", "r²SCAN+rVV10 relaxation, 9 runs: from 20 s (20 atoms, 32 k-points, 9 steps) to 6.2 min (60 atoms, 24 k-points, spin-polarised, 5 steps) on 16 vCPUs (AMD EPYC), summing to 18 min.", "r²SCAN+rVV10 single point with band energies, 6 runs: from 19 s (20 atoms, 144 k-points, bands at 11 k-points) to 6.2 min (60 atoms, 18 k-points, bands at 70 k-points) on 16 vCPUs (AMD EPYC), summing to 16 min.", "The learned potential PET-OMat, relaxations of the shaken end members, with the choice of their supercell (60 atoms): 1.7 min on 4 vCPUs (AMD EPYC).", "icet and the learned potential PET-OMat, search for a special quasirandom structure, and its relaxation to start DFT from (60 atoms): 3.8 min on 4 vCPUs (AMD EPYC).", "r²SCAN+rVV10 relaxation, unconverged, 2 runs (60 atoms, 24 k-points, 7 steps): 4.5 min and 7.4 min (spin-polarised) on 16 vCPUs (AMD EPYC).", "HSE06 single point with band energies (60 atoms, 4 k-points, bands at 3 k-points): 3.4 min on 32 vCPUs (AMD EPYC).", "HSE06 single point (60 atoms, 4 k-points): 2.0 min on 32 vCPUs (AMD EPYC).", "Together these used 18 vCPU-hours and 5 s of an H100.", "Of these, the runs added for a random alloy's supercell (methods run: r²SCAN+rVV10, a learned potential, HSE06) used 18 vCPU-hours and 5 s of an H100.", "A calculation may also rest on runs that weren't added for it.", "Its runs, timed or not, include those on its pure end members."]}}